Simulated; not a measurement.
{"material": "amorphous Si₅₅B₄₅ oxynitride with 37% N", "family": "silicate glasses and oxynitrides", "design": {"base": "Si", "second": "B", "second_percent": 45, "third": null, "third_percent": 0, "fourth": null, "fourth_percent": 0, "nitrogen": 37}, "nominal_atomic_percent": {"B": 18.02, "N": 22.19, "O": 37.78, "Si": 22.02}, "method": "One cell of this glass, which learned potentials quenched from the melt and DFT then relaxed. One cell's values scatter about the glass's. Springs kept the hot anions from pairing. So fast a quench leaves more disorder than a real glass has, and the composition may really crystallise or unmix. VASP then calculated the cells in r²SCAN+rVV10 at one k-point, without spin. A learned potential proposes how the ions follow a strain or a field, and directions in which it slides are pinned. That can leave one cell's modulus a fifth too high. The moduli are Voigt's averages, an upper bound. Neighbours are counted within 1.32 times the cation's usual distance to its three nearest anions, and their means are over the cations. The mean bond length averages each kind of bond's median. The formation energy is from the elements' crystals and molecules, with no correction. The electrons' responses are plain r²SCAN's. The spectrum is of independent electrons on a finer mesh, with the empty bands raised by HSE06's shift. Tauc's line is fitted where α is 30,000 to 200,000 per cm, and no gap is given where it ends well below the cells' lowest transitions. The index is at 633 nm, from ε∞ in a finite field, with that spectrum's dispersion.", "check_against_measurements": {"summary": "Against measurements on dense films and bulk glasses of oxides and oxynitrides, this method's mean error, and its root-mean-square error in a change, were: density 1% low and 5% (45 cases); Young's modulus 18% low and 21% (29 cases); index 1% high and 3% (34 cases); dielectric constant κ 3% low and 37% (76 cases); Tauc gap 13% low and 23% (31 cases, and 1 with no value). Over amorphous materials of all sorts, they were 1% high and 2% for 50 bond lengths, and 1% high and 13% for 53 coordination numbers. No formation energy or thermal conductivity was compared.", "properties": {"density": {"bar": "met", "least_change_taken_as_resolved": "12%"}, "Young's modulus": {"bar": "missed, with an error in a change of 21% (23% among films), against a bar of 11% and 64% for predicting no change", "least_change_taken_as_resolved": "26%"}, "refractive index": {"bar": "missed, with an error in a change of 4.1% among films, against a bar of 3.5% and 19% for predicting no change", "least_change_taken_as_resolved": "7%"}, "dielectric constant κ": {"bar": "missed, with an error in a change of 37% (45% among films), against a bar of 15% and 90% for predicting no change", "least_change_taken_as_resolved": "57%"}, "Tauc gap": {"bar": "missed, with an error in a change of 23%, against a bar of 9% and 39% for predicting no change", "least_change_taken_as_resolved": "26%"}, "mean bond length": {"bar": "missed, with an error in a change of 2.7% among films, against a bar of 2% and 22% for predicting no change", "least_change_taken_as_resolved": "4%"}, "mean coordination number": {"bar": "missed, with an error in a change of 13% (15% among films), against a bar of 10% and 69% for predicting no change", "least_change_taken_as_resolved": "17%"}}}, "caution": "Some of these results are doubtful; see the notes after them.", "atoms_in_the_cell": {"B": 18, "N": 22, "O": 38, "Si": 22}, "density_g_per_cm3": 2.443, "youngs_modulus_gpa": 97.112, "mean_coordination": 3.55, "mean_bond_length_angstrom": 1.575, "formation_energy_ev_per_atom": -2.035, "static_dielectric_constant": 5.202, "refractive_index": 1.679, "tauc_gap_ev": 5.45, "bulk_modulus_gpa": 64.533, "shear_modulus_gpa": 38.87, "electronic_dielectric_constant": 2.766, "hse06_gap_between_levels_at_gamma_ev": 4.718, "failures": [], "structure_from_the_learned_potential": {"cubic_cell_side_angstrom": 10.532, "positions_angstrom": {"B": [[0.772, 1.132, 3.911], [9.413, 8.282, 2.277], [3.235, 6.391, 0.183], [2.132, 0.271, 5.015], [1.671, 2.951, 5.567], [2.624, 8.425, 1.083], [9.075, 2.038, 3.009], [5.157, 8.722, 0.068], [1.772, 0.556, 10.061], [5.406, 5.041, 0.287], [1.128, 9.453, 2.835], [5.348, 7.085, 6.205], [3.651, 4.792, 9.194], [8.068, 9.43, 4.151], [1.627, 7.972, 6.783], [7.203, 9.275, 1.798], [9.388, 7.366, 4.73], [6.162, 4.417, 2.437]], "N": [[5.96, 9.218, 1.144], [2.616, 8.495, 7.76], [4.479, 6.039, 0.888], [2.657, 2.92, 2.45], [3.013, 3.523, 9.012], [10.516, 1.843, 2.918], [5.041, 4.505, 9.548], [1.164, 10.268, 4.023], [10.424, 6.381, 4.361], [7.089, 9.959, 3.155], [4.424, 0.481, 2.617], [1.665, 1.673, 4.905], [8.909, 8.334, 3.779], [6.453, 4.355, 1.047], [1.691, 4.25, 4.876], [2.156, 7.13, 0.845], [8.536, 2.113, 4.402], [5.994, 1.358, 4.929], [10.498, 3.576, 8.611], [6.297, 6.377, 6.687], [3.794, 8.969, 0.495], [9.852, 6.847, 1.761]], "O": [[0.24, 7.676, 9.648], [7.689, 8.248, 7.958], [1.762, 2.869, 6.879], [5.846, 5.58, 3.1], [7.482, 2.339, 9.822], [1.332, 9.822, 9.879], [4.546, 2.139, 0.436], [9.328, 3.987, 6.102], [5.347, 1.946, 8.425], [6.001, 3.19, 3.053], [1.929, 7.161, 5.735], [8.638, 5.655, 8.015], [1.611, 1.36, 8.987], [2.363, 9.153, 2.265], [8.888, 4.259, 0.253], [0.473, 4.49, 2.444], [0.574, 2.813, 0.503], [4.52, 7.973, 2.984], [4.158, 3.496, 4.776], [0.4, 8.444, 7.246], [8.291, 2.312, 1.887], [0.051, 9.149, 2.116], [0.656, 5.331, 10.452], [6.999, 10.474, 9.024], [0.581, 5.545, 6.975], [8.637, 4.694, 3.506], [3.051, 5.985, 9.418], [8.079, 10.099, 5.372], [7.653, 1.604, 7.097], [8.357, 8.768, 1.406], [5.553, 8.225, 9.416], [4.39, 7.86, 5.787], [5.261, 9.65, 7.317], [6.826, 3.906, 5.403], [8.772, 7.189, 5.916], [3.138, 10.229, 5.728], [2.331, 0.891, 0.752], [3.295, 5.587, 3.29]], "Si": [[10.36, 4.011, 10.231], [9.946, 5.615, 2.932], [3.83, 9.118, 6.746], [0.479, 6.822, 0.487], [7.839, 6.832, 7.166], [8.371, 3.783, 4.839], [1.052, 5.792, 5.44], [6.909, 1.476, 8.566], [1.128, 8.684, 8.739], [3.5, 1.653, 1.587], [7.659, 1.13, 5.533], [1.549, 2.875, 8.432], [5.86, 0.531, 3.492], [4.464, 9.338, 2.027], [9.84, 4.7, 7.469], [6.412, 9.116, 8.379], [5.684, 3.055, 4.656], [4.522, 6.395, 2.58], [7.716, 3.234, 0.627], [0.94, 2.991, 2.068], [2.98, 4.074, 3.77], [4.538, 2.855, 9.493]]}}, "structure_relaxed_by_dft": {"cubic_cell_side_angstrom": 10.553, "positions_angstrom": {"B": [[0.779, 1.129, 3.92], [9.437, 8.3, 2.282], [3.238, 6.403, 0.182], [2.138, 0.27, 5.03], [1.671, 2.954, 5.58], [2.631, 8.45, 1.066], [9.092, 2.041, 3.015], [5.178, 8.744, 0.07], [1.773, 0.561, 10.079], [5.419, 5.054, 0.289], [1.15, 9.467, 2.846], [5.366, 7.089, 6.212], [3.65, 4.792, 9.224], [8.089, 9.455, 4.156], [1.631, 7.982, 6.792], [7.214, 9.293, 1.809], [9.413, 7.387, 4.733], [6.185, 4.439, 2.445]], "N": [[5.966, 9.233, 1.162], [2.625, 8.508, 7.769], [4.48, 6.047, 0.891], [2.651, 2.927, 2.452], [3.008, 3.518, 9.041], [10.532, 1.826, 2.928], [5.041, 4.507, 9.578], [1.175, 10.279, 4.035], [10.446, 6.393, 4.368], [7.105, 9.978, 3.165], [4.434, 0.488, 2.617], [1.672, 1.674, 4.919], [8.943, 8.363, 3.787], [6.463, 4.365, 1.051], [1.693, 4.257, 4.884], [2.164, 7.15, 0.845], [8.549, 2.13, 4.412], [6.01, 1.364, 4.937], [10.509, 3.589, 8.631], [6.317, 6.383, 6.693], [3.807, 8.989, 0.488], [9.869, 6.856, 1.767]], "O": [[0.241, 7.693, 9.672], [7.706, 8.261, 7.962], [1.758, 2.894, 6.896], [5.878, 5.614, 3.095], [7.494, 2.353, 9.836], [1.35, 9.835, 9.892], [4.557, 2.155, 0.445], [9.342, 4.008, 6.114], [5.35, 1.938, 8.451], [6.003, 3.214, 3.061], [1.933, 7.169, 5.747], [8.661, 5.676, 8.026], [1.586, 1.362, 9.006], [2.394, 9.184, 2.261], [8.899, 4.277, 0.248], [0.458, 4.488, 2.454], [0.561, 2.822, 0.507], [4.527, 7.983, 2.994], [4.16, 3.488, 4.782], [0.403, 8.459, 7.263], [8.308, 2.332, 1.889], [0.09, 9.133, 2.109], [0.655, 5.343, 10.483], [7.021, 10.497, 9.038], [0.587, 5.554, 6.988], [8.644, 4.716, 3.52], [3.048, 5.99, 9.437], [8.104, 10.131, 5.38], [7.661, 1.613, 7.115], [8.378, 8.793, 1.413], [5.586, 8.241, 9.44], [4.407, 7.873, 5.805], [5.276, 9.663, 7.337], [6.834, 3.912, 5.413], [8.789, 7.196, 5.915], [3.15, 10.239, 5.746], [2.338, 0.905, 0.744], [3.321, 5.586, 3.302]], "Si": [[10.373, 4.024, 10.253], [9.959, 5.623, 2.939], [3.843, 9.135, 6.76], [0.482, 6.838, 0.495], [7.857, 6.845, 7.167], [8.383, 3.795, 4.852], [1.053, 5.799, 5.447], [6.919, 1.483, 8.585], [1.141, 8.691, 8.758], [3.508, 1.66, 1.592], [7.675, 1.142, 5.544], [1.543, 2.881, 8.449], [5.867, 0.522, 3.504], [4.448, 9.352, 2.036], [9.861, 4.714, 7.486], [6.436, 9.134, 8.399], [5.691, 3.055, 4.665], [4.538, 6.406, 2.586], [7.728, 3.249, 0.628], [0.93, 2.987, 2.076], [2.981, 4.074, 3.777], [4.542, 2.861, 9.514]]}}, "notes_on_the_results": {"known_limit": "Over the 6 cells of amorphous Si₅₅B₄₅ oxynitride with 37% N, 9 of the 108 B atoms have only two neighbours. The learned potential's fast quench often leaves such atoms, so boron's coordination here, and the properties that depend on it, needn't be a real glass's."}, "run_times": ["melt and quench on the learned potential PET-MAD-S 1.6, 6 runs (97 to 100 atoms): 3,770 to 8,884 s each on 4 vCPUs (AMD EPYC, Intel Xeon).", "r²SCAN+rVV10 relaxation in VASP, 6 runs (97 to 100 atoms): 177 to 1,205 s each on 16 vCPUs (AMD EPYC, Intel Xeon).", "r²SCAN response to a field in VASP, 4 runs (97 to 100 atoms): 568 to 1,666 s each on 16 vCPUs (AMD EPYC, Intel Xeon).", "r²SCAN+rVV10 force constants in VASP, 4 runs (97 to 100 atoms): 301 to 498 s each on 16 vCPUs (AMD EPYC, Intel Xeon).", "r²SCAN+rVV10 elastic constants in VASP, 6 runs (97 to 100 atoms): 491 to 2,073 s each on 16 vCPUs (AMD EPYC, Intel Xeon).", "HSE06 levels in VASP, 4 runs (97 to 100 atoms): 86 to 134 s each on 16 vCPUs (AMD EPYC, Intel Xeon).", "r²SCAN optical spectrum in VASP, 4 runs (97 to 100 atoms): 295 to 514 s each on 16 vCPUs (AMD EPYC, Intel Xeon)."]}